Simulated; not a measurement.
{"series": "Al(dmap)I2* → Al(dmap)I* + I* (dmap is 1-dimethylamino-2-propoxide, C5H12NO), on the clean faces of conductors", "what_changes": "the face", "about": "These values are gathered from the members' own records, and the series may have further members that aren't given here. A pair of members is compared in the methods that have both. The methods disagree on it if two put it in opposite orders, each by more than any stated margin, and it's otherwise too close to tell if one is within that margin. Signs are counted likewise. A percentage is null where the mean size is within the margin. Agreement between methods doesn't show that they're right.", "quantities": [{"quantity": "the reaction's energy, in eV", "methods_and_checks": ["Plane-wave PAW DFT. rev-vdW-DF2 made the structures and vibrations, from starts that learned potentials proposed, and r²SCAN+rVV10, optB88-vdW and RPBE are single points on those structures. optB88-vdW is close kin to rev-vdW-DF2, so their agreement shows little, and RPBE has no dispersion, so it binds large fragments too weakly. A star marks what is adsorbed. Each fragment is alone in its cell on a clean face, where a film that grows is crowded and rough. Energies are electronic, with no zero-point energy unless they say so. Against 9 binding energies of H, O and small molecules on Ru, Rh and Ir, derived from measurements, the mean absolute error was 0.33 eV (29% of the mean size) in rev-vdW-DF2, 0.49 (43%) in r²SCAN+rVV10, 0.33 (29%) in optB88-vdW and 0.29 (25%) in RPBE. In rev-vdW-DF2, all of them were too strong. RPBE's error is mostly that of NH₃ and two alkanes, which it binds too weakly or not at all. In rev-vdW-DF2, 7 differences between them of over 0.2 eV (0.61 on average) were 25% off, and 100% had the right sign. So rev-vdW-DF2 missed our pass mark (0.2 eV and 25%, with differences under 50% off and 85% right in sign). Trends between faces are barely tested. No measured case had a halogen, a precursor or a large ligand, or was on Mo or a compound. In all 26 whole reactions that were checked against tabulated enthalpies (of metal halides, carbonyls and RuO₄), all four methods put the way from the gaseous precursor to the film too far uphill, by a mean 1.6 to 1.9 eV a molecule (47% to 57% of the mean size). Their spread doesn't show this error, and how it's shared among the steps is unknown."], "members": [{"member": "NiAl(100)", "rev-vdW-DF2": -0.29, "r²SCAN+rVV10": -0.31, "optB88-vdW": -0.24, "RPBE": -0.48}, {"member": "NiAl(110)", "note": "Al(dmap)I2* is 0.66 eV higher in rev-vdW-DF2 in the lowest pose found with no bond past the usual limit.", "rev-vdW-DF2": -0.62, "r²SCAN+rVV10": -0.68, "optB88-vdW": -0.62, "RPBE": -0.87}, {"member": "Ni₂Al₃(10-11)", "rev-vdW-DF2": -0.54, "r²SCAN+rVV10": -0.53, "optB88-vdW": -0.54, "RPBE": -0.79}, {"member": "η₂-CuAl(001)", "rev-vdW-DF2": -0.21, "r²SCAN+rVV10": -0.04, "optB88-vdW": -0.25, "RPBE": -0.34}, {"member": "θ-CuAl₂(001)", "rev-vdW-DF2": 0.0, "r²SCAN+rVV10": -0.1, "optB88-vdW": 0.03, "RPBE": -0.17}, {"member": "θ-CuAl₂(101)", "rev-vdW-DF2": -0.7, "r²SCAN+rVV10": -0.88, "optB88-vdW": -0.65, "RPBE": -0.85}]}, {"quantity": "the barrier, as the rise from the reactants to the highest of them, the top and the products, in eV"}]}